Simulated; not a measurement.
{"material": "amorphous Hf₃₁La₂₉Al₂₇Y₁₃ oxide", "family": "amorphous high-κ oxides", "design": {"base": "Hf", "second": "La", "second_percent": 29, "third": "Al", "third_percent": 27, "fourth": "Y", "fourth_percent": 13, "nitrogen": 0}, "nominal_atomic_percent": {"Al": 10.17, "Hf": 11.68, "La": 10.92, "O": 62.34, "Y": 4.9}, "method": "One cell of this glass, which learned potentials quenched from the melt and DFT then relaxed. One cell's values scatter about the glass's. Springs kept the hot anions from pairing. So fast a quench leaves more disorder than a real glass has, and the composition may really crystallise or unmix. VASP then calculated the cells in r²SCAN+rVV10 at one k-point, without spin. A cell counts as relaxed if no force is over 0.15 eV/Å. A learned potential proposes how the ions follow a strain or a field, and directions in which it slides are pinned. That can leave one cell's modulus a fifth too high. The moduli are Voigt's averages, an upper bound. Neighbours are counted within 1.32 times the cation's usual distance to its three nearest anions, and their means are over the cations. The mean bond length averages each kind of bond's median. The formation energy is from the elements' crystals and molecules, whose runs had their own cutoff and k-meshes, with no correction. The electrons' responses are plain r²SCAN's. The spectrum is of independent electrons on a finer mesh, with the empty bands raised by HSE06's shift. Tauc's line is fitted where α is 30,000 to 200,000 per cm, and no gap is given where it ends well below the cells' lowest transitions. The index is at 633 nm, from ε∞ in a finite field, with that spectrum's dispersion.", "check_against_measurements": {"summary": "Against measurements on dense films and bulk glasses of oxides and oxynitrides, this method's mean error, and its root-mean-square error in a change, were: density 1% low and 5% (45 cases); Young's modulus 18% low and 21% (29 cases); index 1% high and 3% (34 cases); dielectric constant κ 3% low and 37% (76 cases); Tauc gap 13% low and 23% (31 cases, and 1 with no value). Over amorphous materials of all sorts, they were 1% high and 2% for 50 bond lengths, and 1% high and 13% for 53 coordination numbers. No formation energy or thermal conductivity was compared.", "properties": {"density": {"bar": "met", "least_change_taken_as_resolved": "12%"}, "Young's modulus": {"bar": "missed, with an error in a change of 21% (23% among films), against a bar of 11% and 64% for predicting no change", "least_change_taken_as_resolved": "26%"}, "refractive index": {"bar": "missed, with an error in a change of 4.1% among films, against a bar of 3.5% and 19% for predicting no change", "least_change_taken_as_resolved": "7%"}, "dielectric constant κ": {"bar": "missed, with an error in a change of 37% (45% among films), against a bar of 15% and 90% for predicting no change", "least_change_taken_as_resolved": "57%"}, "Tauc gap": {"bar": "missed, with an error in a change of 23%, against a bar of 9% and 39% for predicting no change", "least_change_taken_as_resolved": "26%"}, "mean bond length": {"bar": "missed, with an error in a change of 2.7% among films, against a bar of 2% and 22% for predicting no change", "least_change_taken_as_resolved": "4%"}, "mean coordination number": {"bar": "missed, with an error in a change of 13% (15% among films), against a bar of 10% and 69% for predicting no change", "least_change_taken_as_resolved": "17%"}}}, "atoms_in_the_cell": {"Al": 10, "Hf": 11, "La": 11, "O": 61, "Y": 5}, "density_g_per_cm3": 6.391, "youngs_modulus_gpa": 101.113, "mean_coordination": 5.946, "mean_bond_length_angstrom": 2.202, "formation_energy_ev_per_atom": -3.637, "bulk_modulus_gpa": 106.943, "shear_modulus_gpa": 37.661, "failures": [], "structure_from_the_learned_potential": {"cubic_cell_side_angstrom": 11.056, "positions_angstrom": {"Al": [[1.15, 2.822, 1.981], [7.084, 6.114, 2.567], [5.716, 6.432, 0.235], [0.815, 6.779, 9.235], [4.151, 7.768, 2.82], [2.953, 10.908, 2.243], [9.641, 7.364, 2.869], [7.706, 0.708, 3.479], [1.534, 9.617, 4.749], [0.101, 3.407, 4.76]], "Hf": [[0.94, 8.465, 1.428], [8.782, 3.581, 2.391], [5.918, 2.58, 5.876], [7.153, 1.308, 0.188], [4.945, 10.738, 4.428], [7.771, 3.464, 8.028], [10.177, 8.528, 6.551], [5.085, 2.88, 2.64], [4.07, 4.827, 8.344], [8.913, 5.638, 10.413], [7.428, 8.613, 4.527]], "La": [[6.483, 0.111, 8.069], [3.568, 8.234, 6.778], [1.735, 6.037, 4.202], [10.405, 2.144, 10.365], [7.152, 7.544, 8.178], [0.899, 4.127, 7.687], [7.984, 9.033, 0.543], [2.772, 0.883, 7.412], [2.529, 5.445, 0.45], [9.851, 0.842, 6.322], [3.261, 1.865, 10.796]], "O": [[5.222, 6.385, 7.467], [0.067, 4.984, 5.622], [8.99, 3.849, 0.358], [10.784, 5.449, 9.591], [9.307, 0.404, 3.99], [0.986, 1.026, 9.066], [7.639, 5.216, 9.012], [1.708, 1.178, 1.934], [4.098, 1.018, 3.063], [5.843, 7.971, 10.511], [0.483, 10.17, 0.376], [10.044, 8.928, 2.025], [0.445, 7.897, 7.986], [5.496, 3.397, 7.759], [3.91, 6.974, 4.382], [1.161, 3.781, 3.431], [3.517, 3.741, 1.834], [9.05, 6.849, 7.018], [1.286, 3.401, 0.298], [5.594, 8.999, 5.309], [9.003, 0.358, 0.415], [9.936, 10.099, 7.965], [1.432, 7.977, 5.365], [1.201, 7.695, 10.658], [7.685, 1.843, 2.133], [2.316, 5.863, 9.028], [8.189, 9.361, 6.231], [5.432, 9.18, 8.07], [4.127, 9.524, 2.936], [10.448, 2.372, 1.912], [6.335, 1.479, 4.235], [9.448, 3.332, 4.334], [5.346, 6.731, 1.993], [0.134, 10.185, 5.598], [6.719, 4.26, 2.693], [7.249, 4.291, 6.144], [3.101, 5.133, 6.547], [0.212, 6.773, 2.378], [0.699, 2.307, 6.001], [7.609, 1.743, 6.76], [6.857, 10.227, 3.365], [3.336, 10.659, 0.54], [9.519, 7.724, 4.607], [2.872, 3.174, 8.655], [4.402, 0.664, 9.095], [8.843, 7.624, 10.053], [2.671, 9.669, 8.453], [2.69, 7.367, 1.925], [6.468, 10.642, 10.598], [3.04, 10.305, 5.401], [1.499, 9.884, 2.977], [6.926, 6.578, 4.486], [7.568, 2.036, 9.476], [4.753, 3.6, 4.61], [7.372, 6.022, 0.7], [8.932, 5.61, 2.906], [9.736, 3.128, 8.115], [4.629, 5.359, 10.387], [4.945, 0.837, 6.29], [7.852, 7.832, 2.555], [5.423, 2.157, 0.735]], "Y": [[0.622, 9.835, 9.308], [8.905, 5.508, 5.278], [5.197, 5.58, 5.404], [10.632, 0.136, 2.166], [4.383, 9.636, 10.034]]}}, "structure_relaxed_by_dft": {"cubic_cell_side_angstrom": 11.042, "positions_angstrom": {"Al": [[1.153, 2.813, 1.979], [7.078, 6.105, 2.576], [5.714, 6.405, 0.238], [0.814, 6.786, 9.217], [4.151, 7.759, 2.806], [2.954, 10.891, 2.234], [9.64, 7.35, 2.873], [7.692, 0.713, 3.463], [1.531, 9.594, 4.741], [0.107, 3.399, 4.758]], "Hf": [[0.948, 8.454, 1.432], [8.775, 3.572, 2.398], [5.914, 2.576, 5.857], [7.131, 1.3, 0.186], [4.944, 10.725, 4.413], [7.753, 3.459, 8.017], [10.158, 8.548, 6.547], [5.059, 2.878, 2.636], [4.074, 4.831, 8.33], [8.915, 5.64, 10.411], [7.428, 8.616, 4.527]], "La": [[6.47, 0.103, 8.044], [3.572, 8.215, 6.764], [1.758, 6.015, 4.212], [10.374, 2.119, 10.36], [7.135, 7.535, 8.186], [0.909, 4.12, 7.691], [7.95, 9.021, 0.568], [2.748, 0.859, 7.373], [2.491, 5.427, 0.429], [9.839, 0.862, 6.324], [3.244, 1.855, 10.766]], "O": [[5.233, 6.371, 7.448], [0.074, 4.972, 5.623], [8.997, 3.857, 0.373], [10.791, 5.441, 9.596], [9.285, 0.403, 3.995], [0.991, 1.034, 9.064], [7.641, 5.204, 9.015], [1.711, 1.171, 1.936], [4.083, 1.02, 3.063], [5.835, 7.942, 10.489], [0.479, 10.165, 0.39], [10.034, 8.9, 2.013], [0.419, 7.907, 7.985], [5.494, 3.403, 7.74], [3.918, 6.971, 4.37], [1.152, 3.78, 3.422], [3.485, 3.736, 1.827], [9.029, 6.857, 7.006], [1.266, 3.383, 0.285], [5.59, 8.992, 5.297], [8.969, 0.346, 0.445], [9.927, 10.132, 7.958], [1.421, 7.958, 5.363], [1.202, 7.687, 10.646], [7.665, 1.856, 2.13], [2.322, 5.884, 8.987], [8.172, 9.375, 6.247], [5.416, 9.158, 8.052], [4.129, 9.515, 2.912], [10.438, 2.36, 1.918], [6.319, 1.476, 4.219], [9.438, 3.316, 4.344], [5.353, 6.723, 1.994], [0.143, 10.183, 5.589], [6.701, 4.264, 2.712], [7.239, 4.278, 6.117], [3.104, 5.151, 6.526], [0.23, 6.758, 2.397], [0.719, 2.293, 5.99], [7.598, 1.738, 6.75], [6.855, 10.214, 3.34], [3.317, 10.63, 0.529], [9.516, 7.745, 4.607], [2.878, 3.179, 8.635], [4.383, 0.655, 9.069], [8.852, 7.629, 10.057], [2.659, 9.651, 8.426], [2.696, 7.345, 1.905], [6.455, 10.623, 10.56], [3.04, 10.278, 5.377], [1.51, 9.862, 2.972], [6.929, 6.579, 4.489], [7.572, 2.045, 9.474], [4.721, 3.587, 4.6], [7.373, 6.015, 0.707], [8.928, 5.601, 2.912], [9.721, 3.122, 8.096], [4.614, 5.345, 10.368], [4.932, 0.835, 6.271], [7.847, 7.818, 2.567], [5.399, 2.143, 0.739]], "Y": [[0.618, 9.832, 9.313], [8.9, 5.508, 5.282], [5.205, 5.562, 5.384], [10.619, 0.125, 2.183], [4.372, 9.612, 10.014]]}}, "run_times": ["melt and quench on the learned potential PET-MAD-S 1.6 (with VASP's single points, to correct its pressure), 6 runs (98 to 101 atoms): 6,539 to 8,819 s each on 4 vCPUs (AMD EPYC).", "r²SCAN+rVV10 relaxation in VASP, 6 runs (98 to 101 atoms): 374 to 2,736 s each on 16 vCPUs (AMD EPYC, Intel Xeon).", "r²SCAN response to a field in VASP, 4 runs (98 to 101 atoms): 1,539 to 4,202 s each on 16 vCPUs (AMD EPYC, Intel Xeon).", "r²SCAN+rVV10 force constants in VASP, 4 runs (98 to 101 atoms): 1,258 to 1,670 s each on 16 vCPUs (AMD EPYC).", "r²SCAN+rVV10 elastic constants in VASP, 6 runs (98 to 101 atoms): 1,131 to 4,990 s each on 16 vCPUs (AMD EPYC, Intel Xeon).", "HSE06 levels in VASP, 4 runs (98 to 101 atoms): 273 to 1,046 s each on 16 vCPUs (AMD EPYC, Intel Xeon).", "r²SCAN optical spectrum in VASP, 4 runs (98 to 101 atoms): 1,067 to 1,429 s each on 16 vCPUs (AMD EPYC, Intel Xeon)."]}